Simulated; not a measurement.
{"formula": "Y2PdZn", "space_group": "P2_1/m", "property": "Bader charges", "method": {"name": "r²SCAN, with Bader's analysis of the density", "program": "our DFT code", "known_error": "In our tests on over 100 crystals, our DFT code's and VASP's mean charges of an element differed by 0.01 e in the median, and by about 0.3 e at most, in perchlorates, where our DFT code's match a calculation with all the electrons."}, "notes": ["A Bader charge is not an oxidation state: in a salt it's usually smaller, and in an alloy it also counts how the atoms share the space.", "Our own script averages the atoms' charges, and gives any maximum of the density on a bond between two like atoms of a non-metal or metalloid to those atoms.", "Electrons between the atoms, as in an electride, count as an atom's unless the density has a maximum there."], "caution": "The crystal's structure or ground state is in some doubt; see the notes after the results.", "values": {"mean_charges_e": {"Y": 1.56, "Pd": -1.94, "Zn": -1.18}, "mean_basin_volumes_Å3": {"Y": 17.4, "Pd": 30.6, "Zn": 25.9}}, "structure": {"cell": {"a": 5.86, "b": 4.57, "c": 7.433, "beta": 113.57}, "sites": [["Y", "2e", 0.2147, 0.25, 0.4243], ["Y", "2e", 0.2337, 0.25, 0.9167], ["Pd", "2e", 0.6419, 0.25, 0.2943], ["Zn", "2e", 0.6711, 0.25, 0.7987]], "relaxed_in": "r²SCAN", "starting_structure": "a guess, made by putting other elements into a known structure and scaling its cell"}, "ground_state": {"method": "r²SCAN", "program": "our DFT code", "energy_above_hull_meV_per_atom": 18, "magnetic_order": "none"}, "notes_on_the_results": {"notes": ["The remaining notes are on the crystal's structure and ground state.", "Another structure of this formula, one from Alexandria in space group P4/mmm, lies 7 meV per atom below the crystal."]}, "run_times": {"this_property": ["Our DFT code, r²SCAN single point with Bader charges (8 atoms, 490 k-points): 20 s on 16 vCPUs (Intel Xeon)."]}}